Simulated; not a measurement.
{"formula": "Ca6MoO8", "space_group": "I4/mmm", "property": "altermagnetism and spin splitting", "method": {"name": "r²SCAN+U (U = 2.7 eV on Mo)", "program": "dft", "known_error": "Its classing of a given order agreed with a second analysis for all 137 antiferromagnets in our tests, so it is as sure as the calculated order and structure."}, "notes": ["The remaining notes are on the crystal's structure and ground state.", "The gap in r²SCAN+U may be too narrow, but a U on Mo or W can also open a gap in a crystal that is really a metal.", "r²SCAN+U can choose the wrong magnetic order, or give one to a crystal that really has none.", "With a U, an order of the d orbitals can distort a crystal far more than it really does."], "structure": {"cell": {"a": 6.682, "c": 9.524}, "sites": [["Ca", "4c", 0, 0.5, 0], ["Ca", "8f", 0.25, 0.25, 0.25], ["Mo", "2a", 0, 0, 0], ["O", "4d", 0, 0.5, 0.25], ["O", "4e", 0, 0, 0.225], ["O", "8h", 0.2166, 0.2166, 0]], "relaxed_in": "r²SCAN+U (U = 2.7 eV on Mo)", "starting_structure": "a calculated one from the Alexandria database"}, "values": {"is_altermagnet": false, "largest_spin_moment_within_a_sphere_μB": 1.12}, "ground_state": {"method": "r²SCAN+U", "program": "dft", "energy_above_hull_meV_per_atom": 9, "magnetic_order": "antiferromagnetic"}, "notes_on_the_results": {"notes": ["In the calculated order, spins are parallel out to 6.68 Å, and opposed in all of the Mo–Mo pairs at 6.71 Å and in none at 9.45 Å. The real crystal's pattern can be another.", "It isn't an altermagnet, since a translation takes one spin's atoms to the other's, which makes the two spins' bands the same at every k-point. None of the orders that were searched is one.", "The remaining notes are on the crystal's structure and ground state.", "The crystal's structure is within 0.1 Å of space group Fm-3m.", "The crystal's relaxation began in space group Fm-3m with 15 atoms in the primitive cell, and didn't keep that symmetry."]}}